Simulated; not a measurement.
{"formula": "Mg5NiAu6", "space_group": "Immm", "property": "relaxed structure and formation energy", "method": {"name": "r²SCAN", "program": "dft", "known_error": "On alloys and other crystals with few anions or none in our tests, it missed measured formation enthalpies by 0.05 eV per atom and volumes by 1.5% on average. Its competing phases and elements may have used any of our builds. Put on one zero, their energies agreed within 0.13 meV per atom in nine of ten, but about one magnetic run in fifty ended in another state."}, "notes": ["A learned potential took the relaxation's first steps, and DFT finished it. No distortion of lower symmetry was looked for, except any that an order of spins or orbitals brings, so the crystal may be unstable against one.", "The values with spin–orbit coupling rest on a further run, with no atom moved. All the others leave it out.", "The hull is built from a list of measured and predicted phases of these elements, in the same method. Most of those were relaxed by a learned potential and then loosely by DFT, which in a few left the potential's cell as it was.", "In our tests the cohesive energies of 22 transition metals missed by 0.4 eV per atom on average, and a compound carries its elements' errors in proportion.", "The states at the Fermi level are averaged over about 0.1 eV.", "A label such as Mg1 counts that element's sites, in the structure's order.", "The formation energy is relative to hcp Mg, ferromagnetic fcc Ni and fcc Au.", "Our list of phases has no other structure of this formula, so none was compared."], "values": {"formation_energy_eV_per_atom": -0.488, "energy_above_hull_meV_per_atom": 39, "cohesive_energy_eV_per_atom": 3.3, "band_gap_eV": 0.0, "states_at_fermi_level_per_eV_per_atom": 0.34, "unenhanced_sommerfeld_coefficient_mJ_per_K2_per_mol_of_atoms": 0.81, "density_g_per_cm3": 11.25, "volume_Å3_per_atom": 16.75, "magnetic_order": "none", "formation_energy_with_spin_orbit_eV_per_atom": -0.498, "band_gap_with_spin_orbit_eV": 0.0, "states_at_fermi_level_with_spin_orbit_per_eV_per_atom": 0.35, "dimensions_of_bonding": 3, "is_polar": false, "nearest_neighbours_Å": {"Ni–Au": 2.69, "Mg–Au": 2.76}, "neighbours": {"Mg1": "8 Au (4 at 2.76 and 4 at 2.85 Å) and 4 Mg at 3.18 Å", "Mg2": "8 Au (4 at 2.76, 2 at 2.78 and 2 at 2.86 Å), 4 Mg (2 at 3.16 and 2 at 3.29 Å) and 2 Ni at 3.22 Å", "Mg3": "8 Au (4 at 2.83 and 4 at 2.84 Å) and 6 Mg (2 at 3.16, 2 at 3.18 and 2 at 3.29 Å)", "Ni": "8 Au (4 at 2.69 and 4 at 2.74 Å) [cube]", "Au1": "2 Ni at 2.74 Å, 6 Mg (2 at 2.78, 2 at 2.84 and 2 at 2.85 Å) and 5 Au (1 at 3.10 and 4 at 3.13 Å)", "Au2": "1 Ni at 2.69 Å, 7 Mg at 2.76 to 2.86 Å and 3 Au (2 at 3.13 and 1 at 3.17 Å)"}, "lowest_mixture_of_other_formulas": [{"formula": "MgAu", "space_group": "Pm-3m", "share_of_atoms": 0.5, "formation_energy_eV_per_atom": -0.61, "structure_is_from": "the Materials Project"}, {"formula": "Mg2Au3", "space_group": "I4/mmm", "share_of_atoms": 0.417, "formation_energy_eV_per_atom": -0.533, "structure_is_from": "Alexandria"}, {"formula": "Ni", "share_of_atoms": 0.083}], "energy_above_that_mixture_meV_per_atom": 39}, "structure": {"cell": {"a": 4.512, "b": 6.587, "c": 13.525}, "sites": [["Mg", "2a", 0, 0, 0], ["Mg", "4i", 0, 0, 0.3296], ["Mg", "4j", 0.5, 0, 0.1657], ["Ni", "2d", 0.5, 0, 0.5], ["Au", "4h", 0, 0.2351, 0.5], ["Au", "8l", 0, 0.259, 0.1602]], "relaxed_in": "r²SCAN", "before_relaxation": {"source": "a calculated one from the Alexandria database", "space_group": "Immm", "cell": {"a": 4.613, "b": 6.526, "c": 13.816}, "sites": [["Mg", "2a", 0, 0, 0], ["Mg", "4i", 0, 0, 0.3311], ["Mg", "4j", 0.5, 0, 0.1661], ["Ni", "2d", 0.5, 0, 0.5], ["Au", "4h", 0, 0.2374, 0.5], ["Au", "8l", 0, 0.257, 0.1616]]}}, "notes_on_the_results": {"notes": ["No lower state came from starting with parallel or opposed spins. The first, coarse run had moments, which died in the relaxation."]}, "run_times": {"relaxation_and_ground_state": ["The learned potential PET-OMat, first guess at the structure, which DFT may not use (12 atoms): 9 s on 4 vCPUs (AMD EPYC).", "r²SCAN single point, 8 runs (12 atoms): from 15 s (48 k-points, spin-polarised) to 42 s (160 k-points, spin-polarised, light settings) on 4 vCPUs (Intel Xeon), summing to 3.3 min.", "r²SCAN single point, 5 runs: from 18 s (12 atoms, 480 k-points) to 94 s (24 atoms, 120 k-points, spin-polarised, light settings) on 16 vCPUs (Intel Xeon), summing to 4.4 min.", "r²SCAN relaxation, 2 runs (12 atoms, 192 k-points, spin-polarised, 6 steps): 36 to 49 s each on 16 vCPUs (Intel Xeon).", "r²SCAN single point with band energies (12 atoms, 240 k-points, bands at 194 k-points): 36 s on 16 vCPUs (Intel Xeon).", "r²SCAN single point with density of states (12 atoms, 135 k-points, 1,080-point k-mesh for the density of states): 28 s on 16 vCPUs (Intel Xeon).", "r²SCAN+SOC single point with density of states (12 atoms, 135 k-points, 1,080-point k-mesh for the density of states): 75 s on 16 vCPUs (Intel Xeon).", "Together these used 2.4 vCPU-hours."]}}